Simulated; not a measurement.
{"film": "amorphous In–Ga–Zn oxide (In:Ga:Zn = 1:4:1)", "defect": "one H in an oxygen vacancy", "method": "Plane-wave PAW DFT in VASP 6.6.1, with the potentials In_d, Ga_d_GW, Zn, O and H, at 450 eV, in a periodic amorphous cell of about 72 metal atoms, made self-consistent at the one k-point (¼, ¼, ¼). Each run begins with a rough one in PBEsol, which in a charged cell gives a BRMIX warning, as it starts from neutral atoms. Every run is a single point at a structure that r²SCAN relaxed in our DFT code, in a cell that a learned potential had quenched. A defect's structure is a minimum from a search about one site. It needn't be the lowest there, nor its charge the stable one. The cell has one defect for about 100 O, and a uniform background cancels any charge. Its O are matched to the perfect film's by the least movement, which also names any vacant site, and a distance from the defect is from the nearest of that site and its H. r²SCAN and LAK are meta-GGAs, and HSE06 is a screened hybrid. A quadrupole coupling, as NMR sees it, is C_Q = eQV_zz/h, where V_zz is the largest principal value in size of the electric field gradient at the nucleus, with the atoms at rest and no spin. η is that tensor's asymmetry, from 0 to 1, and near 1 the sign of C_Q means little. Q is 2.85783 for ²H, −25.58 for ¹⁷O, 772 for ¹¹⁵In, 107 for ⁷¹Ga and 122 for ⁶⁷Zn, in mb (Pyykkö, Mol. Phys. 116, 1328, 2018), the last good to 8%. The cores are frozen, so their polarisation is left out. The atoms described are any H, any hydroxyl's O, the nearest metal to any H on metal and, where electrons are trapped, the nearby metal or pair of metals whose spheres gain most s electrons in r²SCAN. Beside an H, those must also match the metals that hold the electrons in our DFT code. If that leaves no O or no metal, the most changed one is added, which is that within 4 Å whose 1s level the defect moves most, up or down. In, Ga and Zn count as bonded to O within 2.65, 2.35 and 2.5 Å, and to H within 2.45, 2.2 and 2.25, and H to O within 1.3.", "film's_making": "The film is modelled by 8 cubic, periodic and stoichiometric cells of 174 atoms, with no surface and no hydrogen of their own. A learned potential cooled each from a melt, at 10 K/ps from 1,900 to 700 K, at no pressure. r²SCAN relaxed the cells to zero pressure, though a cube keeps a shear stress of about 1 GPa, and aged them: it put a vacancy (neutral, and +2) or a proton at each O, or a hydride beside each metal atom, relaxed, undid that and relaxed again, and kept any form that was over 0.04 eV lower with no O–O or metal–metal bond. A wider search can still find lower ones. A sputtered or ALD film isn't made so, and its structure may differ.", "known_errors": "Against PySCF's r²SCAN with all electrons in 11 small molecules, the gradients at In, Ga and Zn were on average 10 to 12% too small with the usual potentials, and 2 to 4% with semicore ones, which free the next s and p shells. With either they were about 4% too small at O, and 3% too large at H. In four cells of amorphous InGaZnO₄, semicore potentials raised In's by 10%, Ga's by 9% and Zn's by 4%. No value here is corrected for that. In five defects' cells with the usual potentials, a cutoff of 600 eV or four k-points moved an element's in r²SCAN by under 1% on average. No larger cell was tried, and no second code has repeated a film.", "lab_check": "Against seven measured couplings of Zn, Ga and O in crystalline oxides and hydroxides, r²SCAN's median miss was 20%, which misses our bar of 15%, LAK's 20% and HSE06's 18%. r²SCAN's were 20 to 26% too small at three Ga, 43% at the one Zn, and up to 17% too large at three O. With semicore potentials, which we tried afterwards, its median miss was 18%. We found none at In or H, or in a film.", "series": "Quadrupole couplings: single H atoms in oxygen vacancies in amorphous In–Ga–Zn oxide (In:Ga:Zn = 1:4:1)", "cell": {"name": "cell 4, site 149", "atoms_with_no_defect": "In12 Ga48 Zn12 O102", "side_Å": 12.87, "film's_density_g/cm³": 5.53}, "charge": "−1", "hydrogen_is": "H on metal", "metals_about_the_vacant_site_in_the_perfect_film": "InGa2Zn", "atoms_within_4_Å_of_the_defect_or_described_below,_by_their_numbers_in_this_cell,_xyz_in_Å": "the vacant site: 0.14 -0.26 -0.66; H 173: 0.00 0.00 0.00; Ga 48: -0.94 -1.23 0.31; Zn 70: 1.00 1.13 0.72; O 155: 1.31 0.61 -1.75; In 2: 1.35 -1.60 -2.02; O 99: 0.16 -2.67 -0.31; O 139: -2.32 -1.12 -0.88; Ga 33: 0.03 1.94 -2.09; O 170: -0.36 1.73 1.98; O 75: -1.70 -1.08 1.94; O 79: -1.79 1.58 -1.64; O 83: 2.86 -1.35 -0.40; O 169: 1.44 -1.61 2.07; O 82: 2.76 0.93 1.44; Ga 42: -1.49 0.62 2.85; Ga 26: -2.73 0.04 -2.39; O 171: -1.41 -0.26 -3.65; O 118: -0.44 -2.77 -2.87; Ga 58: 2.98 -0.89 1.41; O 115: 1.61 3.15 0.85; O 92: 1.32 -0.94 -4.07; Ga 55: -1.02 -3.70 -1.43; In 0: 3.03 1.56 -2.54; Zn 62: 1.23 -3.44 1.39; Ga 41: 0.38 3.86 -0.63", "about_this_form": ["Its H is bonded as at charge +1, and metals nearby trap the two further electrons. Except in Ga-rich films with no In, such forms nearly always lie over their site's form at +1 in HSE06, even with the Fermi level at the conduction edge.", "The film doesn't go back once this defect is undone, so its changes include a lasting rearrangement."], "nuclei": [{"nucleus": "²H of atom 173", "is": "an H on metal", "neighbours_(and_how_many_O_each_metal_has)": "Ga at 1.58 Å (3 O), Zn at 1.67 Å (3 O); nearest O at 2.27 and 2.65 Å", "C_Q_MHz": {"r²SCAN": 0.106, "LAK": 0.109, "HSE06": 0.108}, "η": {"r²SCAN": 0.14, "LAK": 0.15, "HSE06": 0.14}}, {"nucleus": "¹⁷O of atom 92", "is": "the most changed O within 4 Å", "neighbours_(and_how_many_O_each_metal_has)": "Ga at 1.80 Å (4 O), Ga at 2.00 Å (5 O), In at 2.15 Å (6 O)", "from_the_defect_Å": 3.67, "in_the_perfect_film": "Ga at 1.97 Å (5 O), Ga at 1.99 Å (6 O), In at 2.16 Å (6 O), In at 2.17 Å (6 O)", "moved_from_there_Å": 1.52, "in_the_perfect_film_in_r²SCAN": {"C_Q_MHz": 1.61, "η": 1.0}, "C_Q_MHz": {"r²SCAN": -5.11, "LAK": -4.9, "HSE06": -5.23}, "η": {"r²SCAN": 0.93, "LAK": 0.92, "HSE06": 0.93}}, {"nucleus": "⁷¹Ga of atom 48", "is": "the nearest metal to an H on metal", "neighbours": "O at 1.81, 1.83 and 1.91 Å; H at 1.58 Å; nearest metal Ga at 3.02 Å", "from_the_defect_Å": 1.58, "in_the_perfect_film": "O at 1.81, 1.83, 1.84 and 1.94 Å; nearest metal Ga at 3.02 Å", "moved_from_there_Å": 0.17, "in_the_perfect_film_in_r²SCAN": {"C_Q_MHz": 19.5, "η": 0.83}, "C_Q_MHz": {"r²SCAN": 13.7, "LAK": 13.7, "HSE06": 14.1}, "η": {"r²SCAN": 0.76, "LAK": 0.76, "HSE06": 0.75}}, {"nucleus": "⁷¹Ga of atom 33", "is": "a metal with a share of the trapped electrons", "neighbours": "O at 1.88, 1.90 and 1.91 Å; nearest metal Ga at 2.44 Å", "from_the_defect_Å": 2.62, "in_the_perfect_film": "O at 1.92, 1.93, 1.99, 2.00, 2.04 and 2.04 Å; nearest metal Ga at 2.89 Å", "moved_from_there_Å": 1.0, "s_electrons_gained_in_r²SCAN": 0.17, "in_the_perfect_film_in_r²SCAN": {"C_Q_MHz": 11.5, "η": 0.37}, "C_Q_MHz": {"r²SCAN": -16.1, "LAK": -17.6, "HSE06": -16.9}, "η": {"r²SCAN": 0.89, "LAK": 0.8, "HSE06": 0.86}}, {"nucleus": "⁷¹Ga of atom 41", "is": "a metal with a share of the trapped electrons", "neighbours": "O at 1.88, 1.90, 2.05 and 2.14 Å; nearest metal Ga at 2.44 Å", "from_the_defect_Å": 3.93, "in_the_perfect_film": "O at 1.86, 1.87, 1.88, 2.03 and 2.03 Å; nearest metal Ga at 2.95 Å", "moved_from_there_Å": 0.13, "s_electrons_gained_in_r²SCAN": 0.12, "in_the_perfect_film_in_r²SCAN": {"C_Q_MHz": -11.2, "η": 0.82}, "C_Q_MHz": {"r²SCAN": -25.9, "LAK": -27.7, "HSE06": -27.1}, "η": {"r²SCAN": 0.46, "LAK": 0.45, "HSE06": 0.46}}], "other_atoms_within_4_Å": {"columns": "the atom (and its neighbours), its distance from the defect in Å, C_Q in MHz in the perfect film in r²SCAN, the same here in r²SCAN, LAK and HSE06, and η here in r²SCAN", "rows": ["Zn 70 (3 O and 1 H, was 5 O) 1.67 21.5 25.5 26.2 26.0 0.86", "O 155 (In2Ga, was InGa2Zn) 1.82 -3.45 3.68 3.50 3.90 0.29", "In 2 (6 O) 2.26 72 150 149 158 0.64", "O 99 (InGa2Zn) 2.44 2.39 1.74 1.73 1.75 0.91", "O 139 (Ga3) 2.62 4.85 4.79 4.42 4.98 0.48", "O 170 (Ga2Zn) 2.65 5.44 4.82 4.44 5.03 0.72", "O 75 (Ga3) 2.80 6.60 6.21 5.88 6.37 0.12", "O 79 (Ga3) 2.84 5.17 5.52 5.19 5.68 0.24", "O 83 (InGa2) 2.95 5.75 6.14 5.81 6.33 0.48", "O 169 (Ga2Zn) 2.99 3.75 -3.17 -2.99 -3.34 0.93", "O 82 (Ga2Zn) 3.25 4.23 3.89 3.58 4.08 0.90", "Ga 42 (5 O) 3.28 12.3 16.2 16.3 16.8 0.23", "Ga 26 (5 O) 3.36 23.3 11.7 11.7 12.0 0.56", "O 171 (Ga2Zn, was Ga3Zn) 3.37 3.46 3.73 3.55 3.90 0.97", "O 118 (InGa2) 3.39 5.16 5.20 4.83 5.42 0.68", "Ga 58 (4 O) 3.42 12.0 9.7 9.7 10.0 0.18", "O 115 (Ga3Zn, was Ga3Zn2) 3.64 3.06 3.06 2.95 3.10 0.31", "Ga 55 (4 O) 3.72 16.4 -18.6 -18.7 -19.4 0.69", "In 0 (5 O, was 6 O) 3.90 -284 -249 -246 -262 0.67", "Zn 62 (5 O) 3.92 20.6 22.0 22.4 22.2 0.49"]}, "run_times": ["r²SCAN ground state, with core levels and field gradients, in VASP, 2 runs (174 atoms): 732 to 909 s each on 16 vCPUs (AMD EPYC, Intel Xeon).", "LAK ground state, with core levels and field gradients, in VASP (174 atoms): 1,133 s on 16 vCPUs (Intel Xeon).", "HSE06 ground state, with core levels and field gradients, in VASP (174 atoms): 4,004 s on 16 vCPUs (AMD EPYC)."]}